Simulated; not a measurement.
{"formula": "Ba2AuZn6Al", "space_group": "C2/m", "property": "Bader charges", "method": {"name": "r²SCAN, with Bader's analysis of the density", "program": "our DFT code", "known_error": "In our tests on over 100 crystals, our DFT code's and VASP's mean charges of an element differed by 0.01 e in the median, and by about 0.3 e at most, in perchlorates, where our DFT code's match a calculation with all the electrons."}, "notes": ["A Bader charge is not an oxidation state: in a salt it's usually smaller, and in an alloy it also counts how the atoms share the space.", "Our own script averages the atoms' charges, and gives any maximum of the density on a bond between two like atoms of a non-metal or metalloid to those atoms.", "Electrons between the atoms, as in an electride, count as an atom's unless the density has a maximum there.", "The values leave out spin–orbit coupling."], "structure": {"cell": {"a": 12.345, "b": 6.152, "c": 7.725, "beta": 128.5}, "sites": [["Ba", "4i", 0.2361, 0, 0.6398], ["Au", "2a", 0, 0, 0], ["Zn", "4i", 0.249, 0, 0.1366], ["Zn", "8j", 0.0677, 0.271, 0.8341], ["Al", "2d", 0, 0.5, 0.5]], "relaxed_in": "r²SCAN", "starting_structure": "a calculated one from the Alexandria database"}, "values": {"mean_charges_e": {"Ba": 1.22, "Au": -1.15, "Zn": -0.32, "Al": 0.67}, "mean_basin_volumes_Å3": {"Ba": 29.3, "Au": 28.1, "Zn": 20.9, "Al": 17.7}}, "ground_state": {"method": "r²SCAN", "program": "our DFT code", "energy_above_hull_meV_per_atom": 103, "magnetic_order": "none"}, "run_times": {"this_property": ["Our DFT code, r²SCAN single point with Bader charges (10 atoms, 384 k-points): 20 s on 16 vCPUs (Intel Xeon)."]}}